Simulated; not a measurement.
{"material": "amorphous TiO₂", "defect": "Ti vacancy", "method": "These results are calculated by density functional theory, in the hybrid HSE06 unless a key names another functional. The film is modelled by 6 periodic cells, with no surface, which were chosen from 8 for a low energy and a wide gap. First the learned potential PET-MAD-S 1.6 quenched them from the melt at about 50 K/ps, with springs to keep hot anions from pairing. r²SCAN then aged each by keeping whichever of over 100 local disturbances lowered it, and r²SCAN+rVV10 relaxed it to zero stress. Plain r²SCAN then relaxed its atoms once more. Each site is a random Ti atom of a cell. The film only relaxes about the defect, and isn't melted or annealed with it. The search can move the defect by a bond or more, and to another place at each charge. Our plane-wave PAW DFT code relaxed each charge at fixed volume and spin, first in r²SCAN (500 eV) from distorted starts and from the neighbouring charges' structures, and then in HSE06 (450 eV) from the best of those, at Γ. Spin–orbit coupling and zero-point motion are left out. Charged cells have Kumagai and Oba's correction, and vertical levels that of Gake et al., both in our own code, with the film's dielectric constants from perturbation theory in r²SCAN, at Γ in one to three of its cells.", "known_error": "In our tests, mostly on vacancies, H and main-group guests in oxides and nitrides, a site's thermodynamic level in HSE06 moved by 0.05 eV in VASP at the same structures (root mean square), by 0.2 in a cell four times as large, and by 0.2 with 60% more starts, which moved a mean of six sites by 0.1. Most hardly moved, and a few by 1 eV or more. Those starts moved HSE06's vertical levels by 0.4 eV, and formation energies in both HSE06 and r²SCAN by 0.2, apart from two sites in Si₃N₄. Where we compared them, HSE06's gaps of such cells lay from about 1.5 eV under measured ones (SiO₂ and AlN) to about 1 over (Nb₂O₅), so whether a level near an edge is in a real film's gap isn't settled.", "check_against_measurements": "In HSE06, eleven vertical levels in amorphous oxides were 0.9 eV from measured absorption, photoemission and detrapping energies (root mean square), which misses our bar of 0.6, though an absorption also has the attraction that these leave out. The error in a change was 1.2 eV, against 2.1 for predicting none. HSE06's thermodynamic levels in two silicate glasses failed against redox potentials in melts: under 80% of pairs were in order, and changes were worse than predicting none. A melt compensates each charge and these cells don't, and the errors follow the defect's charge, by about 1 eV for each unit.", "definitions": "A level is the Fermi level at which two relaxed charges are equal in energy, whatever barrier lies between them. A vertical level keeps the atoms of its first charge, and has no attraction between electron and hole. Each method's edges are its own highest filled and lowest empty levels of the same cell with nothing added. They can be tail states, and they and the film's own traps can lie on the miscoordinated atoms that a fast quench leaves. U is the level at which a charge gains an electron less that at which it loses one. It is given only at sites where every carrier is on or beside the defect, so its mean needn't be the difference of the mean levels. A carrier counts as spread if under about half of it lies in a sphere of 15 atoms' volume. So small a cell can't hold a shallow, hydrogen-like state. A state with no unpaired electron is spin-restricted. Each method has its own state of each charge, which is the lowest that it found, except that one with a spread carrier has to be 0.7 eV lower to count, and one with a carrier trapped elsewhere 0.5 eV. Charges that weren't tried can be lower, as the film itself can trap further carriers. A bond is any contact within 0.45 Å of the covalent radii's sum that no third atom bridges at over 80°. Formation energies have the Fermi level at the method's own valence edge, and exchange atoms with ω-Ti. They leave out what the glass itself gained, where undoing the defect shows a gain. An atom's spin or share is that in its Voronoi cell.", "charges_tried": ["−2", "−3", "−4"], "site": "4 of 6", "place_angstrom": [10.54, 7.0, 5.12], "bonds_of_the_Ti_that_was_there_in_r2scan": "O at 1.76, O at 1.79, O at 1.85, O at 1.90 Å", "the_host_cells_atoms_by_number_of_bonds_in_r2scan": {"O": {"2": 16, "3": 46, "4": 10}, "Ti": {"4": 2, "5": 7, "6": 22, "7": 5}}, "structure_before_relaxing_made_from_the_r2scan_host": {"lattice_angstrom": [[10.589, 0.21, 0.247], [0.209, 10.843, 0.093], [0.248, 0.098, 10.787]], "positions_angstrom": {"O1": [4.36, 4.48, 0.69], "O2": [4.4, 3.55, 3.91], "O3": [6.6, 5.68, 9.8], "O4": [8.26, 1.69, 6.59], "O5": [0.23, 1.23, 9.55], "O6": [7.53, 3.65, 0.26], "O7": [5.27, 7.75, 9.95], "O8": [6.3, 8.4, 4.4], "O9": [2.71, 1.0, 9.96], "O10": [9.65, 1.86, 1.42], "O11": [5.15, 6.38, 3.42], "O12": [9.17, 4.1, 5.79], "O13": [9.73, 1.47, 4.36], "O14": [2.16, 7.64, 7.29], "O15": [6.7, 1.44, 4.33], "O16": [5.92, 8.26, 1.43], "O17": [1.65, 4.91, 0.65], "O18": [1.21, 3.0, 5.16], "O19": [9.97, 8.36, 7.82], "O20": [5.02, 11.01, 8.32], "O21": [1.53, 2.36, 2.55], "O22": [9.52, 4.67, 0.93], "O23": [6.15, 6.33, 6.13], "O24": [5.36, 10.74, 5.59], "O25": [3.48, 8.51, 4.7], "O26": [8.58, 3.46, 3.26], "O27": [1.55, 10.95, 1.4], "O28": [8.72, 2.81, 9.04], "O29": [8.7, 8.13, 2.75], "O30": [2.65, 4.91, 3.05], "O31": [4.94, 8.17, 7.07], "O32": [1.84, 6.01, 9.26], "O33": [10.25, 10.26, 3.14], "O34": [4.23, 5.68, 8.46], "O35": [10.91, 2.48, 7.53], "O36": [5.1, 2.55, 6.89], "O37": [10.17, 9.68, 0.49], "O38": [9.34, 7.13, 9.93], "O39": [0.26, 6.91, 0.8], "O40": [6.67, 3.71, 5.25], "O41": [6.74, 1.2, 0.63], "O42": [2.88, 9.31, 10.65], "O43": [2.73, 1.71, 7.47], "O44": [11.11, 8.79, 5.41], "O45": [5.82, 2.89, 9.52], "O46": [7.45, 5.16, 7.65], "O47": [3.3, 1.69, 4.91], "O48": [8.9, 10.67, 8.82], "O49": [8.42, 9.99, 5.31], "O50": [7.3, 6.3, 1.31], "O51": [4.2, 1.84, 1.37], "O52": [4.95, 10.31, 0.23], "O53": [2.67, 10.22, 6.71], "O54": [0.58, 3.67, 9.79], "O55": [10.02, 5.3, 8.28], "O56": [1.89, 4.13, 7.5], "O57": [6.98, 10.3, 2.7], "O58": [10.8, 6.26, 3.55], "O59": [3.26, 3.32, 9.47], "O60": [7.68, 5.84, 3.73], "O61": [0.97, 5.72, 5.89], "O62": [1.43, 8.18, 2.59], "O63": [10.82, 11.07, 6.74], "O64": [1.62, 10.93, 4.31], "O65": [6.15, 3.85, 2.23], "O66": [8.93, 6.74, 6.02], "O67": [0.88, 9.55, 8.85], "O68": [3.35, 6.85, 1.35], "O69": [7.35, 7.69, 8.48], "O70": [3.64, 5.91, 5.79], "O71": [7.95, 9.17, 10.67], "O72": [3.68, 9.83, 2.31], "Ti73": [6.67, 10.25, 0.93], "Ti74": [4.72, 7.19, 5.14], "Ti75": [4.5, 4.93, 2.55], "Ti76": [3.33, 4.97, 10.17], "Ti77": [9.33, 1.34, 7.91], "Ti78": [0.19, 1.1, 2.45], "Ti79": [3.29, 0.39, 0.86], "Ti80": [7.06, 7.41, 10.6], "Ti81": [7.59, 5.26, 5.56], "Ti82": [10.26, 8.7, 2.05], "Ti83": [9.67, 3.01, 10.75], "Ti84": [5.87, 6.61, 8.03], "Ti85": [2.47, 3.14, 3.86], "Ti86": [4.48, 9.92, 6.96], "Ti87": [1.69, 1.22, 5.97], "Ti88": [2.62, 5.83, 7.33], "Ti89": [1.63, 6.22, 1.99], "Ti90": [8.24, 2.57, 4.84], "Ti91": [4.11, 8.37, 0.59], "Ti92": [1.15, 9.03, 7.07], "Ti93": [7.24, 4.03, 9.18], "Ti94": [2.43, 9.41, 3.56], "Ti95": [5.74, 2.72, 0.76], "Ti96": [8.95, 6.79, 8.0], "Ti97": [1.48, 10.5, 10.35], "Ti98": [6.82, 10.24, 4.49], "Ti99": [10.8, 4.31, 6.84], "Ti100": [9.6, 9.2, 9.55], "Ti101": [10.9, 5.87, 10.48], "Ti102": [1.59, 2.42, 8.87], "Ti103": [5.2, 2.29, 5.07], "Ti104": [4.44, 1.93, 8.4], "Ti105": [7.01, 7.44, 2.92], "Ti106": [10.11, 10.49, 5.02], "Ti107": [7.96, 4.62, 2.05]}}, "gap_in_hse06_ev": 4.23, "gap_in_r2scan_ev": 2.96, "levels": [{"charges": "−2/−3", "above_valence_edge_in_hse06_ev": 3.24, "below_conduction_edge_in_hse06_ev": 0.99, "above_valence_edge_in_r2scan_ev": 2.31}, {"charges": "−3/−4", "above_valence_edge_in_hse06_ev": 1.76, "below_conduction_edge_in_hse06_ev": 2.48, "above_valence_edge_in_r2scan_ev": 0.95}, {"charges": "−2/−4", "above_valence_edge_in_hse06_ev": 2.5, "below_conduction_edge_in_hse06_ev": 1.73, "above_valence_edge_in_r2scan_ev": 1.63}], "vertical_levels": [{"from_charge": "−3", "to_charge": "−4", "above_valence_edge_in_hse06_ev": 3.75, "below_conduction_edge_in_hse06_ev": 0.48}], "u_by_charge_in_hse06_ev": {"−3": -1.48}, "states_in_hse06": [{"charge": "−2", "unpaired_electrons": 0, "carriers": "on or beside the defect", "lowest_of_the_charges_tried_at_fermi_levels": "below 2.50 eV", "formation_energy_in_r2scan_ev": 13.04, "correction_included_in_hse06_ev": 0.61, "new_bonds_between_anions": ["O58–O61 at 1.37 Å"], "other_minima": [{"uncorrected_energy_over_this_in_hse06_ev": 1.04, "unpaired_electrons": 0}], "unpaired_electrons_tried_in_either_method": [0, 2], "starts": {"HSE06": 2, "r²SCAN": 26}, "largest_force_ev_per_angstrom": 0.021, "relaxed_positions_of_atoms_that_moved_over_0.15_angstrom": {"O5": [0.37, 1.55, 9.42], "O7": [5.19, 7.76, 10.16], "O9": [2.91, 0.83, 10.22], "O10": [9.86, 2.01, 1.36], "O12": [9.12, 4.13, 5.56], "O14": [1.95, 7.6, 7.23], "O18": [1.31, 2.91, 4.88], "O19": [9.84, 8.67, 7.74], "O20": [4.89, 10.95, 8.37], "O21": [1.92, 1.97, 2.34], "O23": [6.03, 6.15, 6.13], "O24": [5.43, 10.51, 5.72], "O26": [8.42, 3.35, 3.13], "O27": [1.42, 10.79, 1.34], "O30": [2.72, 4.72, 2.97], "O35": [10.84, 2.73, 7.25], "O36": [5.03, 2.5, 7.02], "O38": [9.67, 7.15, 9.79], "O39": [0.25, 6.88, 0.99], "O42": [2.81, 9.06, 10.65], "O44": [11.25, 9.09, 5.41], "O46": [7.35, 4.97, 7.64], "O48": [8.98, 10.9, 8.95], "O51": [4.33, 1.88, 1.56], "O52": [4.85, 10.3, 0.53], "O54": [0.33, 4.03, 9.5], "O55": [10.2, 5.65, 7.57], "O56": [1.88, 4.39, 7.15], "O58": [10.93, 5.77, 3.63], "O59": [3.05, 3.31, 9.39], "O61": [0.65, 5.56, 4.71], "O62": [1.32, 8.04, 2.79], "O63": [10.84, 11.22, 6.76], "O66": [8.51, 6.9, 6.05], "O67": [0.87, 9.7, 8.81], "O68": [3.37, 6.85, 1.62], "O70": [3.49, 6.03, 5.76], "O72": [3.42, 9.76, 2.4], "Ti77": [9.38, 1.5, 7.85], "Ti79": [3.14, 0.52, 1.19], "Ti81": [7.69, 5.39, 5.52], "Ti83": [9.7, 3.16, 10.69], "Ti84": [5.95, 6.47, 7.99], "Ti85": [2.68, 2.92, 3.71], "Ti88": [2.73, 5.96, 7.45], "Ti89": [1.63, 6.14, 2.13], "Ti91": [4.02, 8.41, 0.84], "Ti94": [2.26, 9.28, 3.82], "Ti96": [9.07, 7.02, 7.76], "Ti97": [1.68, 10.42, 10.31], "Ti99": [10.87, 4.55, 6.26], "Ti100": [9.58, 9.38, 9.57], "Ti101": [10.93, 6.03, 10.55], "Ti102": [1.37, 2.8, 8.52], "Ti103": [5.3, 2.44, 5.18], "Ti104": [4.3, 1.86, 8.48]}}, {"charge": "−3", "unpaired_electrons": 1, "carriers": "on or beside the defect", "formation_energy_in_r2scan_ev": 15.34, "correction_included_in_hse06_ev": 1.04, "atoms_with_most_spin": [{"atom": "O58", "spin": 0.94, "from_where_the_vacancy_was_made_angstrom": 2.1, "bonds": "Ti at 1.85 Å"}], "other_minima": [{"uncorrected_energy_over_this_in_hse06_ev": 0.42, "unpaired_electrons": 1}], "unpaired_electrons_tried_in_either_method": [1], "starts": {"HSE06": 3, "r²SCAN": 14}, "largest_force_ev_per_angstrom": 0.032, "relaxed_positions_of_atoms_that_moved_over_0.15_angstrom": {"O5": [0.37, 1.37, 9.57], "O7": [5.25, 7.71, 10.11], "O9": [2.93, 0.81, 10.04], "O14": [2.3, 7.84, 7.41], "O19": [10.0, 8.56, 7.77], "O23": [6.08, 6.19, 6.09], "O24": [5.39, 10.51, 5.64], "O26": [8.41, 3.35, 3.18], "O35": [10.84, 2.59, 7.46], "O38": [9.71, 7.23, 9.86], "O39": [0.17, 6.86, 1.03], "O42": [2.83, 9.15, 10.77], "O44": [11.33, 9.07, 5.41], "O46": [7.05, 4.74, 7.57], "O52": [4.94, 10.23, 0.38], "O54": [0.47, 3.83, 9.74], "O55": [9.72, 5.22, 8.11], "O58": [10.97, 5.71, 3.48], "O61": [0.85, 5.95, 6.13], "O62": [1.38, 8.1, 2.73], "O66": [8.65, 6.73, 6.15], "O67": [0.93, 9.7, 8.84], "O68": [3.47, 6.82, 1.59], "O69": [7.42, 7.46, 8.53], "O72": [3.53, 9.75, 2.4], "Ti79": [3.29, 0.36, 1.02], "Ti81": [7.69, 5.35, 5.5], "Ti84": [5.88, 6.38, 7.98], "Ti86": [4.43, 9.77, 6.93], "Ti88": [2.37, 5.98, 7.21], "Ti91": [4.05, 8.36, 0.78], "Ti94": [2.32, 9.34, 3.79], "Ti96": [9.11, 6.93, 7.88], "Ti97": [1.62, 10.55, 10.32], "Ti99": [10.75, 4.54, 6.69], "Ti102": [1.46, 2.65, 8.7], "Ti103": [5.26, 2.46, 5.11], "Ti104": [4.36, 1.8, 8.43]}}, {"charge": "−4", "unpaired_electrons": 0, "lowest_of_the_charges_tried_at_fermi_levels": "above 2.50 eV", "formation_energy_in_r2scan_ev": 16.29, "correction_included_in_hse06_ev": 1.45, "unpaired_electrons_tried_in_either_method": [0, 2], "starts": {"HSE06": 2, "r²SCAN": 10}, "largest_force_ev_per_angstrom": 0.011, "relaxed_positions_of_atoms_that_moved_over_0.15_angstrom": {"O1": [4.33, 4.28, 0.84], "O5": [0.48, 1.49, 9.66], "O7": [5.41, 7.84, 9.86], "O9": [3.03, 0.96, 10.04], "O14": [2.34, 7.92, 7.5], "O17": [1.59, 4.85, 0.8], "O18": [1.21, 3.18, 5.21], "O19": [10.01, 8.66, 7.78], "O20": [4.9, 10.87, 8.21], "O23": [5.96, 6.15, 6.05], "O25": [3.6, 8.72, 4.87], "O31": [5.08, 8.14, 6.98], "O32": [1.84, 6.1, 9.4], "O34": [4.18, 5.84, 8.42], "O35": [10.86, 2.65, 7.52], "O36": [5.08, 2.38, 6.99], "O37": [10.32, 9.67, 0.49], "O38": [9.76, 7.18, 9.8], "O39": [0.19, 6.88, 1.02], "O43": [2.65, 1.78, 7.61], "O44": [11.36, 9.09, 5.44], "O45": [5.75, 2.75, 9.62], "O46": [6.89, 4.71, 7.57], "O47": [3.24, 1.77, 5.05], "O48": [9.0, 10.82, 8.94], "O51": [4.33, 1.66, 1.58], "O53": [2.64, 10.41, 6.67], "O54": [0.35, 3.94, 9.68], "O55": [9.46, 5.08, 8.08], "O56": [1.81, 4.31, 7.48], "O58": [10.78, 5.7, 3.65], "O59": [3.12, 3.51, 9.56], "O61": [0.54, 6.14, 6.57], "O62": [1.39, 8.01, 2.8], "O63": [10.83, 11.23, 6.72], "O64": [1.67, 11.0, 4.18], "O66": [8.52, 6.73, 6.14], "O67": [0.93, 9.82, 8.83], "O68": [3.43, 6.7, 0.84], "O69": [7.52, 7.37, 8.5], "O70": [3.35, 6.14, 5.79], "O72": [3.56, 9.63, 2.3], "Ti75": [4.58, 4.81, 2.62], "Ti76": [3.22, 5.19, 10.49], "Ti79": [3.38, 0.29, 0.98], "Ti84": [5.88, 6.44, 7.98], "Ti86": [4.41, 9.82, 6.77], "Ti87": [1.68, 1.37, 6.08], "Ti88": [2.5, 6.06, 7.44], "Ti89": [1.34, 6.04, 2.4], "Ti94": [2.35, 9.34, 3.73], "Ti96": [9.29, 6.88, 7.76], "Ti97": [1.64, 10.68, 10.3], "Ti99": [10.69, 4.59, 6.77], "Ti100": [9.72, 9.33, 9.55], "Ti101": [10.89, 5.99, 10.66], "Ti102": [1.59, 2.86, 8.81], "Ti104": [4.36, 1.74, 8.5]}}]}